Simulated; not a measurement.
{"formula": "Ca2Mg3Zn", "space_group": "P6_3/mmc", "property": "relaxed structure and formation energy", "method": {"name": "r²SCAN", "program": "dft", "known_error": "On alloys and other crystals with few anions or none in our tests, it missed measured formation enthalpies by 0.05 eV per atom and volumes by 1.5% on average. Its competing phases and elements may have used any of our builds. Put on one zero, their energies agreed within 0.13 meV per atom in nine of ten, but about one magnetic run in fifty ended in another state."}, "notes": ["A learned potential took the relaxation's first steps, and DFT finished it. No distortion of lower symmetry was looked for, except any that an order of spins or orbitals brings, so the crystal may be unstable against one.", "The hull is built from a list of measured and predicted phases of these elements, in the same method. Most of those were relaxed by a learned potential and then loosely by DFT, which in a few left the potential's cell as it was.", "The states at the Fermi level are averaged over about 0.1 eV.", "The formation energy is relative to fcc Ca, hcp Mg and hcp Zn.", "Our list of phases has no other structure of this formula, so none was compared."], "structure": {"cell": {"a": 6.098, "c": 9.574}, "sites": [["Ca", "4f", "1/3", "2/3", 0.0584], ["Mg", "6h", 0.8365, 0.673, 0.25], ["Zn", "2a", 0, 0, 0]], "relaxed_in": "r²SCAN", "before_relaxation": {"source": "a calculated one from the Alexandria database", "space_group": "P6_3/mmc", "cell": {"a": 6.168, "c": 9.441}, "sites": [["Ca", "4f", "1/3", "2/3", 0.0591], ["Mg", "6h", 0.8354, 0.6708, 0.25], ["Zn", "2a", 0, 0, 0]]}}, "values": {"formation_energy_eV_per_atom": -0.159, "energy_above_hull_meV_per_atom": 19, "cohesive_energy_eV_per_atom": 1.95, "band_gap_eV": 0.0, "states_at_fermi_level_per_eV_per_atom": 0.56, "unenhanced_sommerfeld_coefficient_mJ_per_K2_per_mol_of_atoms": 1.32, "density_g_per_cm3": 2.35, "volume_Å3_per_atom": 25.69, "magnetic_order": "none", "dimensions_of_bonding": 3, "is_polar": false, "nearest_neighbours_Å": {"Mg–Zn": 2.95, "Ca–Mg": 3.45}, "neighbours": {"Ca": "9 Mg (3 at 3.45 and 6 at 3.56 Å), 3 Zn at 3.56 Å and 4 Ca (1 at 3.67 and 3 at 3.69 Å)", "Mg": "2 Zn at 2.95 Å, 4 Mg (2 at 2.99 and 2 at 3.11 Å) and 6 Ca (2 at 3.45 and 4 at 3.56 Å) [icosahedron]", "Zn": "6 Mg at 2.95 Å and 6 Ca at 3.56 Å [icosahedron]"}, "lowest_mixture_of_other_formulas": [{"formula": "CaMg2", "space_group": "P6_3/mmc", "share_of_atoms": 0.75, "formation_energy_eV_per_atom": -0.131, "structure_is_from": "the Materials Project"}, {"formula": "CaZn2", "space_group": "Imma", "share_of_atoms": 0.25, "formation_energy_eV_per_atom": -0.318, "structure_is_from": "the Materials Project"}], "energy_above_that_mixture_meV_per_atom": 19}, "notes_on_the_results": {"notes": ["The relaxed crystal is itself among the listed phases, one from Alexandria.", "No lower state came from starting with parallel or opposed spins. The first, coarse run had moments, which died in the relaxation."]}, "run_times": {"relaxation_and_ground_state": ["The learned potential PET-MAD, first guess at the structure, which DFT may not use (12 atoms): 11 s on 4 vCPUs (AMD EPYC).", "r²SCAN single point, 8 runs (12 atoms): from 13 s (144 k-points, light settings) to 25 s (144 k-points, spin-polarised, light settings) on 4 vCPUs (AMD EPYC), summing to 2.7 min.", "r²SCAN single point, 2 runs (24 atoms, 72 k-points, spin-polarised, light settings): 15 s each on 16 vCPUs (AMD EPYC).", "r²SCAN relaxation, 2 runs (12 atoms): 12 s (144 k-points, spin-polarised, 5 steps) and 13 s (384 k-points, 4 steps) on 16 vCPUs (AMD EPYC).", "r²SCAN single point with band energies (12 atoms, 196 k-points, bands at 88 k-points): 11 s on 16 vCPUs (AMD EPYC).", "Together these used 29 vCPU-minutes."]}}